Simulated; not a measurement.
{"formula": "Ba2Zn2O2TeSe", "space_group": "P3m1", "property": "effective masses", "method": {"name": "r²SCAN without spin–orbit coupling or phonons, as the bare bands' conductivity masses, averaged over each edge's carriers at 300 K", "program": "The DFT code and BoltzTraP2 26.3.1", "known_error": "In our tests against HSE06 with spin–orbit coupling, r²SCAN's mean masses were 8% off for the electrons of 12 semiconductors and 13% off for the holes of nine, which were mostly too light."}, "notes": ["A carrier's mass is the harmonic mean over directions.", "The distance to the next band is the least at one k-point, among the states within 0.1 eV of the edge.", "Spin–orbit coupling on its heavy atoms can change the masses markedly.", "Values are capped at 50 mₑ. A heavier mass is only rough, and the interpolation's noise can make it far too light.", "The remaining notes are on the crystal's structure and ground state.", "The gap of an oxide of Zn, Cd, In or tetravalent Sn in r²SCAN is often half the real one.", "With spin–orbit coupling a gap in r²SCAN is usually too narrow, so it needn't be nearer the real one than the gap without."], "structure": {"cell": {"a": 4.248, "c": 12.517}, "sites": [["Ba", "1a", 0, 0, 0], ["Ba", "1b", "1/3", "2/3", 0.4819], ["Zn", "1c", "2/3", "1/3", 0.2711], ["Zn", "1c", "2/3", "1/3", 0.7892], ["O", "1c", "2/3", "1/3", 0.4217], ["O", "1c", "2/3", "1/3", 0.9403], ["Te", "1a", 0, 0, 0.7044], ["Se", "1b", "1/3", "2/3", 0.2038]], "relaxed_in": "r²SCAN", "starting_structure": "a calculated one from the Open Quantum Materials Database"}, "values": {"electron_mass_mₑ": 0.26, "electron_masses_by_direction_mₑ": {"in the ab plane": 0.19, "along c": 1.3}, "electron_density_of_states_mass_mₑ": 0.32, "effective_density_of_conduction_states_at_300_K_per_cm3": 4.6e+18, "conduction_bottom_at": "Γ", "distance_to_the_next_conduction_band_eV": 1.32, "hole_mass_mₑ": 0.73, "hole_masses_by_direction_mₑ": {"in the ab plane": 0.49, "along c": "over 50"}, "hole_density_of_states_mass_mₑ": 2.1, "effective_density_of_valence_states_at_300_K_per_cm3": 7.8e+19, "valence_top_at": "Γ", "distance_to_the_next_valence_band_eV": 0.0}, "ground_state": {"method": "r²SCAN", "program": "dft", "energy_above_hull_meV_per_atom": 43, "magnetic_order": "none"}, "notes_on_the_results": {"notes": ["Holes, whose edge lies at Γ: 0.49 mₑ in the ab plane and 1000 along c, with a harmonic mean of 0.73. Their density-of-states mass, with all bands and valleys, is 2.14 mₑ. Two bands meet at the edge."]}, "run_times": {"this_property": ["r²SCAN single point with band energies, 4 runs (8 atoms, 54 k-points): from 15 s (bands at 50 k-points) to 33 s (bands at 137 k-points) on 4 vCPUs (AMD EPYC), summing to 87 s.", "r²SCAN single point with band energies, 2 runs (8 atoms, 54 k-points, bands at 320 k-points): 13 to 14 s each on 16 vCPUs (AMD EPYC).", "BoltzTraP2, band interpolation and Boltzmann transport (8 atoms, 3 bands, 291 irreducible k-points): 29 s on 4 vCPUs (AMD EPYC).", "Together these used 15 vCPU-minutes."]}}